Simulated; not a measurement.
{"formula": "Ba3Zr2O7", "space_group": "I4/mmm", "property": "point defect", "of": {"defect": "F on O's site", "site": ["O", "4e", 0, 0, 0.307]}, "method": {"name": "r²SCAN supercell at one k-point, searched from several starting structures in PBEsol, relaxed in VASP, given its energies by single points in our DFT code, corrected for its size, and set against HSE06's band edges", "program": "VASP 6.6.1 for the supercells' structures, with our DFT code for their energies, our DFT code for the band edges and the permittivity, and pydefect 0.10.1 for the correction", "known_error": "Twenty donors' levels were 0.15 eV from measured ones on average, but the seven deeper than 0.1 eV were 0.4 off and the worst 1.4; formation energies were 0.5 eV off for Schottky and Frenkel pairs, nearly all in halides, and a like calculation of neutral oxygen vacancies was 0.8 eV off. All those tests but the oxygen vacancies' had VASP's energies for the supercells, and not our DFT code's. The cells weren't relaxed again in our DFT code, which would usually change the energies only slightly."}, "notes": ["Charges from +1 to −1 were calculated, in a supercell of 108 atoms whose images lie 12.6 Å apart. There, at one mean-value k-point, away from Γ, VASP relaxed nine defect structures with PBEsol, and then, with r²SCAN, the best at each charge that the defect held. A relaxation stops, often at its first step in the second functional, once it is predicted to gain under 4 meV more in the first or 8 meV in the second, and that gain is counted. One that runs out of steps may have up to 50 meV left. The size correction (after Kumagai and Oba) uses a static permittivity of 24 to 45 by axis. Of three sites it is on the one that is lowest at a charge of +1, by 0.17 and 0.49 eV in PBEsol. Its other charges were started only there, and on another site its levels may differ.", "The remaining notes are on the crystal's structure and ground state.", "The gap in r²SCAN is typically 20 to 30% too narrow, by our tests."], "caution": "Some of these results are doubtful; see the notes after them.", "structure": {"cell": {"a": 4.204, "c": 21.853}, "sites": [["Ba", "2a", 0, 0, 0], ["Ba", "4e", 0, 0, 0.186], ["Zr", "4e", 0, 0, 0.4027], ["O", "2b", 0, 0, 0.5], ["O", "4e", 0, 0, 0.307], ["O", "8g", 0, 0.5, 0.0962]], "relaxed_in": "r²SCAN", "starting_structure": "a calculated one from the Materials Project"}, "values": {"host_band_gap_eV": 4.68, "stable_charges": [1, 0], "further_charges_may_be_stable": true, "transition_levels": [{"charges": "+1/0", "above_valence_band_eV": 4.68, "below_conduction_band_eV": 0.0, "kind": "shallow donor"}], "formation_energy_with_fermi_level_at_valence_band_top_eV": {"+1": -3.68, "0": 1.0}, "formation_energy_with_fermi_level_in_mid_gap_eV": -1.34, "growth_for_these_energies": {"favours_the_defect": "most", "chemical_potentials_from_elements_at_0_K_eV": {"F": -6.28, "O": -5.7}, "in_equilibrium_with": ["elemental Ba", "solid Ba₄Zr₃O₁₀ from Alexandria", "solid BaF₂ from the Materials Project"]}}, "ground_state": {"method": "r²SCAN", "program": "our DFT code", "energy_above_hull_meV_per_atom": 0, "magnetic_order": "none"}, "notes_on_the_results": {"notes": ["Aligned by the mean electrostatic potential, HSE06's valence-band top lies 0.72 eV below r²SCAN's, and its conduction-band bottom 0.28 eV above r²SCAN's, whose gap is 3.69 eV with the supercell's settings. Unless it is said below, a deep level stays put while those edges move, so its depth changes by that edge's shift.", "The formation energies and levels are from single points in our DFT code with r²SCAN, at the same k-point, on the structures that VASP relaxed: the perfect cell's and the defect's at a charge of +1. The elements' energies are our DFT code's too, as the chemical potentials are. The structures, the spins, the orbitals that decide which states count and the band masses are VASP's. So are r²SCAN's own gap and band edges above.", "The level (+1/0) is shallow: no deeper state of its electron was found by a search that began in PBEsol, and a hydrogen-like model with a calculated band mass of 0.54 free-electron masses binds it by under 0.01 eV.", "At a charge of +1, it has 1 Zr at 2.32 Å and 5 Ba at 2.64 to 3.04 Å, where O had 1 Zr at 2.09 Å and 5 Ba at 2.64 to 2.98 Å.", "At a charge of −1 the extra electrons spread widely from each of the search's usual starting structures that settled in PBEsol, whose conduction band lies too low. So two distorted starting structures were relaxed again at a k-point where that band lies 0.42 eV higher. None gave a settled structure with those electrons localised in the gap. A DX centre isn't ruled out.", "F₂ and O₂ are taken as no richer than at 1000 K and 1 bar, and all else is at 0 K. With the Fermi level less than 3.68 eV above the valence-band top its energy is below zero, so it would form until it had pushed the Fermi level back.", "Only the nearest neighbours are listed, so longer bonds may be left out. HSE06 often makes so wide a gap too narrow, by a few tenths of an eV or, in the widest, by over 2 eV, so levels may lie further from one edge or both than is given, and one just inside the true gap may be missed. The edges' error also passes into the formation energies of charged states, and of those with a shallow or localised carrier."]}, "run_times": {"this_property": ["Our DFT code, r²SCAN single point, 3 runs: from 7 s (12 atoms, 64 k-points) to 58 s (108 atoms, 1 k-point) on 4 vCPUs (Intel Xeon), summing to 1.9 min.", "Our DFT code, HSE06 single point with band energies (12 atoms, 25 k-points, bands at 5 k-points): 49 s on 16 vCPUs (AMD EPYC).", "Our DFT code, r²SCAN single point with band energies (12 atoms, 147 k-points, bands at 4 k-points): 11 s on 4 vCPUs (AMD EPYC).", "Our DFT code, r²SCAN DFPT Γ-point phonons, permittivity and Born charges with their ground state (12 atoms, 64 k-points, further k-points of its own for the field's response): 58 s on 4 vCPUs (AMD EPYC).", "pydefect, finite-size charge corrections, 9 runs: 2 to 3 s each on 4 vCPUs (AMD EPYC), summing to 23 s.", "Its runs, timed or not, include those on the perfect crystal, and any on an element, but not those behind its hull of competing phases."]}}